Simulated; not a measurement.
{"series": "elimination from an adsorbed fragment, as the crystal changes (reaction: Al(CH₃)₂* + H* → AlCH₃* + CH₄(g); face: (10-10); cover of the other sites: none; site: two bonded surface atoms; group's atom: the anion)", "what_changes": "the crystal", "about": "These values are gathered from the members' own records, and the series may have further members that aren't given here. A pair of members is compared in the methods that have both. The methods disagree on it if two put it in opposite orders, each by more than any stated margin, and it's otherwise too close to tell if one is within that margin. Signs are counted likewise. A percentage is null where the mean size is within the margin. Agreement between methods doesn't show that they're right.", "quantities": [{"quantity": "the barrier from the lowest earlier minimum on the surface to the saddle, in eV", "methods_and_checks": ["Plane-wave PAW DFT on slabs in the DFT code, with no zero-point terms. A learned potential proposed the structures, r²SCAN+rVV10 converged them, and any other method is a single point on those. This sort of step hasn't been checked against measurements. Where 17 of our saddles' energies from the gas were set against experiments, mostly for small molecules on silicon and metals, r²SCAN+rVV10 was off by 0.38 eV on average (70% of their mean size), and too low in 16. On the same structures the error was 0.30 eV (55%) in rev-vdW-DF2, 0.28 eV (51%) in RPBE. RPBE has no dispersion term, so can put a state that dispersion binds, as it does a large adsorbed molecule, far too high. The methods' agreement is therefore also counted without it."], "members": [{"member": "GaN, at two bonded surface atoms (Ga–H and N–Al(CH₃)₂)", "note": "Its own record lists a doubt. In its lowest product a fragment is also bonded to a further atom of the surface, and other members may have missed such a form.", "r²SCAN+rVV10": 2.22, "HSE06-D3(BJ)": 2.33, "rev-vdW-DF2": 1.94, "RPBE": 1.86, "ωB97M-V": 2.58}, {"member": "InN, at two bonded surface atoms (In–H and N–Al(CH₃)₂)", "note": "Its own record lists a doubt. In its lowest product a fragment is also bonded to a further atom of the surface, and other members may have missed such a form.", "r²SCAN+rVV10": 1.52, "HSE06-D3(BJ)": 1.66, "rev-vdW-DF2": 1.29, "RPBE": 1.26}], "agreement": {"margin": 0.03, "all methods but RPBE": {"on_each_member's_sign": {"agree": 2, "disagree": 0}, "on_each_pair's_order": {"agree": 1, "disagree": 0}}, "all methods": {"on_each_member's_sign": {"agree": 2, "disagree": 0}, "on_each_pair's_order": {"agree": 1, "disagree": 0}}, "HSE06-D3(BJ) against r²SCAN+rVV10": {"on_each_member's_sign": {"agree": 2, "disagree": 0}, "on_each_pair's_order": {"agree": 1, "disagree": 0}, "mean_difference": 0.125, "mean_absolute_difference_as_percent_of_the_mean_size": 6.7, "mean_absolute_difference_in_changes_between_members_as_percent_of_their_mean_size": 4.3}, "rev-vdW-DF2 against r²SCAN+rVV10": {"on_each_member's_sign": {"agree": 2, "disagree": 0}, "on_each_pair's_order": {"agree": 1, "disagree": 0}, "mean_difference": -0.255, "mean_absolute_difference_as_percent_of_the_mean_size": 13.6, "mean_absolute_difference_in_changes_between_members_as_percent_of_their_mean_size": 7.1}, "RPBE against r²SCAN+rVV10": {"on_each_member's_sign": {"agree": 2, "disagree": 0}, "on_each_pair's_order": {"agree": 1, "disagree": 0}, "mean_difference": -0.31, "mean_absolute_difference_as_percent_of_the_mean_size": 16.6, "mean_absolute_difference_in_changes_between_members_as_percent_of_their_mean_size": 14.3}}}, {"quantity": "the largest rise on the whole way from the reactants to the products, any desorption included, in eV", "methods_and_checks": ["Plane-wave PAW DFT on slabs in the DFT code, with no zero-point terms. A learned potential proposed the structures, r²SCAN+rVV10 converged them, and any other method is a single point on those. This sort of step hasn't been checked against measurements. Where 17 of our saddles' energies from the gas were set against experiments, mostly for small molecules on silicon and metals, r²SCAN+rVV10 was off by 0.38 eV on average (70% of their mean size), and too low in 16. On the same structures the error was 0.30 eV (55%) in rev-vdW-DF2, 0.28 eV (51%) in RPBE. RPBE has no dispersion term, so can put a state that dispersion binds, as it does a large adsorbed molecule, far too high. The methods' agreement is therefore also counted without it."], "members": [{"member": "GaN, at two bonded surface atoms (Ga–H and N–Al(CH₃)₂)", "note": "Its own record lists a doubt. In its lowest product a fragment is also bonded to a further atom of the surface, and other members may have missed such a form.", "r²SCAN+rVV10": 2.22, "HSE06-D3(BJ)": 2.33, "rev-vdW-DF2": 1.94, "RPBE": 1.86, "ωB97M-V": 2.58}, {"member": "InN, at two bonded surface atoms (In–H and N–Al(CH₃)₂)", "note": "Its own record lists a doubt. In its lowest product a fragment is also bonded to a further atom of the surface, and other members may have missed such a form.", "r²SCAN+rVV10": 1.52, "HSE06-D3(BJ)": 1.66, "rev-vdW-DF2": 1.29, "RPBE": 1.26}], "agreement": {"margin": 0.03, "all methods but RPBE": {"on_each_member's_sign": {"agree": 2, "disagree": 0}, "on_each_pair's_order": {"agree": 1, "disagree": 0}}, "all methods": {"on_each_member's_sign": {"agree": 2, "disagree": 0}, "on_each_pair's_order": {"agree": 1, "disagree": 0}}, "HSE06-D3(BJ) against r²SCAN+rVV10": {"on_each_member's_sign": {"agree": 2, "disagree": 0}, "on_each_pair's_order": {"agree": 1, "disagree": 0}, "mean_difference": 0.125, "mean_absolute_difference_as_percent_of_the_mean_size": 6.7, "mean_absolute_difference_in_changes_between_members_as_percent_of_their_mean_size": 4.3}, "rev-vdW-DF2 against r²SCAN+rVV10": {"on_each_member's_sign": {"agree": 2, "disagree": 0}, "on_each_pair's_order": {"agree": 1, "disagree": 0}, "mean_difference": -0.255, "mean_absolute_difference_as_percent_of_the_mean_size": 13.6, "mean_absolute_difference_in_changes_between_members_as_percent_of_their_mean_size": 7.1}, "RPBE against r²SCAN+rVV10": {"on_each_member's_sign": {"agree": 2, "disagree": 0}, "on_each_pair's_order": {"agree": 1, "disagree": 0}, "mean_difference": -0.31, "mean_absolute_difference_as_percent_of_the_mean_size": 16.6, "mean_absolute_difference_in_changes_between_members_as_percent_of_their_mean_size": 14.3}}}, {"quantity": "the reaction energy, in eV", "methods_and_checks": ["Plane-wave PAW DFT on slabs in the DFT code, with no zero-point terms. A learned potential proposed the structures, r²SCAN+rVV10 converged them, and any other method is a single point on those. This sort of step hasn't been checked against measurements. Where 17 of our saddles' energies from the gas were set against experiments, mostly for small molecules on silicon and metals, r²SCAN+rVV10 was off by 0.38 eV on average (70% of their mean size), and too low in 16. On the same structures the error was 0.30 eV (55%) in rev-vdW-DF2, 0.28 eV (51%) in RPBE. RPBE has no dispersion term, so can put a state that dispersion binds, as it does a large adsorbed molecule, far too high. The methods' agreement is therefore also counted without it."], "members": [{"member": "GaN, at two bonded surface atoms (Ga–H and N–Al(CH₃)₂)", "note": "Its own record lists a doubt. In its lowest product a fragment is also bonded to a further atom of the surface, and other members may have missed such a form.", "r²SCAN+rVV10": 1.11, "HSE06-D3(BJ)": 1.11, "rev-vdW-DF2": 0.83, "RPBE": 0.25, "ωB97M-V": 1.23}, {"member": "InN, at two bonded surface atoms (In–H and N–Al(CH₃)₂)", "note": "Its own record lists a doubt. In its lowest product a fragment is also bonded to a further atom of the surface, and other members may have missed such a form.", "r²SCAN+rVV10": 0.08, "HSE06-D3(BJ)": 0.12, "rev-vdW-DF2": -0.32, "RPBE": -0.93}], "agreement": {"margin": 0.03, "all methods but RPBE": {"on_each_member's_sign": {"agree": 1, "disagree": 1}, "on_each_pair's_order": {"agree": 1, "disagree": 0}}, "all methods": {"on_each_member's_sign": {"agree": 1, "disagree": 1}, "on_each_pair's_order": {"agree": 1, "disagree": 0}}, "HSE06-D3(BJ) against r²SCAN+rVV10": {"on_each_member's_sign": {"agree": 2, "disagree": 0}, "on_each_pair's_order": {"agree": 1, "disagree": 0}, "mean_difference": 0.02, "mean_absolute_difference_as_percent_of_the_mean_size": 3.4, "mean_absolute_difference_in_changes_between_members_as_percent_of_their_mean_size": 3.9}, "rev-vdW-DF2 against r²SCAN+rVV10": {"on_each_member's_sign": {"agree": 1, "disagree": 1}, "on_each_pair's_order": {"agree": 1, "disagree": 0}, "mean_difference": -0.34, "mean_absolute_difference_as_percent_of_the_mean_size": 57.1, "mean_absolute_difference_in_changes_between_members_as_percent_of_their_mean_size": 11.7}, "RPBE against r²SCAN+rVV10": {"on_each_member's_sign": {"agree": 1, "disagree": 1}, "on_each_pair's_order": {"agree": 1, "disagree": 0}, "mean_difference": -0.935, "mean_absolute_difference_as_percent_of_the_mean_size": 157.1, "mean_absolute_difference_in_changes_between_members_as_percent_of_their_mean_size": 14.6}}}]}